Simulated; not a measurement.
{"formula": "Ba3Cu2O6", "space_group": "I4/mmm", "property": "magnetic ground state among collinear orders", "method": {"name": "r²SCAN", "program": "dft", "known_error": "On oxides and halides that come out as metals without a U in our tests, it told rightly whether a magnet has a net moment or is an antiferromagnet in 25 of 44, and gave moments to 32 of 38 that have no magnetic order. Its competing phases and elements may have used one too. Put on one zero, their energies agreed within 0.13 meV per atom in nine of ten, but about one magnetic run in fifty ended in another state."}, "notes": ["The moments are spins alone, and a site's is that within a sphere whose radius is about 0.4 of its atom's shortest bond.", "A label such as O1 counts that element's sites, in the structure's order.", "Without a U, r²SCAN can turn an insulating oxide or halide with moments into a metal.", "r²SCAN can give a metal moments that are too large, or that the real one lacks, and can choose the wrong order."], "caution": "Some of these results are doubtful; see the notes after them.", "structure": {"cell": {"a": 3.965, "c": 21.321}, "sites": [["Ba", "2a", 0, 0, 0], ["Ba", "4e", 0, 0, 0.1801], ["Cu", "4e", 0, 0, 0.3982], ["O", "4e", 0, 0, 0.3072], ["O", "8g", 0, 0.5, 0.0887]], "relaxed_in": "r²SCAN", "starting_structure": "a calculated one from the Alexandria database"}, "values": {"magnetic_order": "antiferromagnetic", "kind_of_order_is_decided_in_this_method": true, "net_moment_μB_per_formula_unit": 0.0, "site_moments_μB": {"Cu": [0.67, -0.67], "O1": [0.33, -0.33]}, "list_of_orders": [{"order": "the ground state's order (spins opposed in all of the Cu–Cu pairs at 3.96 Å, all at 4.37 Å and half at 6.92 Å)", "energy_meV_per_magnetic_atom": -41}, {"order": "spins opposed in all of the Cu–Cu pairs at 3.96 Å, none at 4.37 Å and half at 6.92 Å", "energy_meV_per_magnetic_atom": -40}, {"order": "spins opposed in half of the Cu–Cu pairs at 3.96 Å, all at 4.37 Å and half at 6.92 Å", "energy_meV_per_magnetic_atom": -19.8}, {"order": "spins opposed in half of the Cu–Cu pairs at 3.96 Å, none at 4.37 Å and half at 6.92 Å", "energy_meV_per_magnetic_atom": -16.4}, {"order": "parallel spins (0.5 μB on Cu)", "energy_meV_per_magnetic_atom": 0}]}, "ground_state": {"method": "r²SCAN", "program": "dft", "energy_above_hull_meV_per_atom": 89}, "notes_on_the_results": {"notes": ["By their coarse meshes of k-points, the list's energies can be several meV off.", "Spins are opposed in all of the Cu–Cu pairs at 3.96 Å and in all at 4.34 Å. The pairs that O bridges at over 140° are Cu–O–Cu at 3.96 Å (164°), all opposed.", "This is the lowest state found from nine collinear starts. The list's distances and energies, per Cu, are from rougher runs with fewer k-points, on the structure relaxed from parallel spins. With the two compared states relaxed and with the full k-points, this state lies 30 meV per Cu below parallel spins. The list leaves out further states, from −5.1 up."]}}